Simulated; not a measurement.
{"formula": "Ca2CeN2", "space_group": "R-3m", "property": "orbital make-up of the electronic states", "method": {"name": "r²SCAN+rVV10, with Löwdin's projections of the states", "program": "our DFT code", "known_error": "In our tests on 61 crystals, our DFT code and VASP agreed within 0.05 eV on a centre and 1 point on a share nine times in ten, but another choice of orbitals often changes a share by 10 to 60% of itself, and typically moves a centre by 0.1 eV, or by 0.3 for an early metal's d and 0.7 for a metal's p."}, "notes": ["Our DFT code projects the states on free atoms' orbitals, made orthogonal by Löwdin's method, and our own script averages over energy, so counts and shares are approximate.", "A shell's centre is the mean energy of the middle 80% of its filled states, over all its element's atoms, and its marks are the means around their 10% and 90% points. Its count includes its share of the bonds, so a formally empty shell has one too.", "What a shell has below the lowest energy that is counted, as in the 2s bands of N, O and F, is left out, so its count can be short.", "Energies are from the Fermi level, and states are counted down to −12 eV. A shell may have gaps between its marks, so its centre is a mean and needn't be a level. Weight in a distant band can pull a mark far out, and the centre too.", "Densities of states are of both spins, and are converged to about 5%, except beside narrow peaks and in dips. Those at the Fermi level are averaged over about 0.1 eV, so beside a steep edge they take in its tail.", "The rest of the states lies in shells that aren't named, such as most elements' outer s, or in no orbital, as between the atoms. Most metals' empty p shells aren't projected on, so their neighbours' counts and shares take in part of that weight.", "The empty d shell of Ca is projected on for the shares, and not for the counts.", "The d shells of Ca and Ce are wide enough to take in part of the neighbours' states, so their weight in the filled states and at the Fermi level can be too high.", "These states are calculated without spin–orbit coupling, which would split Ce 4f.", "The remaining notes are on the crystal's structure and ground state.", "r²SCAN leaves the 4f electron of trivalent Ce at the Fermi level, which can make an insulator a metal. A partly filled 4f shell has several states in r²SCAN, and a calculation can end in one that is up to 0.1 eV per atom above the lowest.", "r²SCAN+rVV10 can give a metal moments that are too large, or that the real one lacks, and can choose the wrong order."], "caution": "The crystal's structure or ground state is in some doubt; see the notes after the results.", "structure": {"cell": {"a": 3.581, "c": 27.538}, "sites": [["Ca", "6c", 0, 0, 0.2326], ["Ce", "3a", 0, 0, 0], ["N", "6c", 0, 0, 0.3842]], "relaxed_in": "r²SCAN+rVV10", "starting_structure": "a calculated one from the Alexandria database"}, "values": {"filled_shells": {"Ce 5d": {"electrons_per_atom": 1.6, "centre_eV": -3.11, "lower_mark_eV": -3.9, "upper_mark_eV": -1.6}, "Ce 4f": {"electrons_per_atom": 1.0, "centre_eV": -1.14, "lower_mark_eV": -3.0, "upper_mark_eV": -0.1}, "N 2p": {"electrons_per_atom": 4.3, "centre_eV": -2.72, "lower_mark_eV": -3.7, "upper_mark_eV": -2.0}}, "states_at_the_fermi_level_per_eV_per_atom": 0.58, "mean_states_per_eV_per_atom_in_ranges_from_the_fermi_level": {"−1.5 to 0 eV": 0.25, "−0.3 to 0 eV": 0.57, "0 to 0.3 eV": 0.5, "0 to 1.5 eV": 1.77}, "shares_at_the_fermi_level_percent": {"Ce 4f": 56, "Ca 3d": 21, "Ce 5d": 9, "N 2p": 2, "the rest": 11}, "states_at_the_fermi_level_per_eV_per_atom_of_its_element": {"Ca 3d": 0.31, "Ce 5d": 0.26, "Ce 4f": 1.63, "N 2p": 0.033}}, "ground_state": {"method": "r²SCAN+rVV10", "program": "our DFT code", "energy_above_hull_meV_per_atom": 6, "magnetic_order": "ferromagnetic", "kind_of_order_is_decided_in_this_method": false}, "notes_on_the_results": {"notes": ["Within 1.5 eV of the Fermi level the density of states, per eV and atom and averaged over about 0.1 eV, is highest (4.30) at +1.15 eV. It stays above half of that from +0.83 to +1.38 eV. Within 1.5 eV of the Fermi level it is lowest (0.15) at −0.85 eV.", "The remaining notes are on the crystal's structure and ground state.", "The magnetic order is undecided, since the lowest states are too close to rank with confidence."]}, "run_times": {"this_property": ["Our DFT code, r²SCAN+rVV10 single point with density of states, 4 runs (5 atoms, 21×21×21 k-mesh for the density of states, spin-polarised): from 1.7 min (12×12×12 k-mesh) to 3.3 min (17×17×17 k-mesh) on 16 vCPUs (Intel Xeon), summing to 9.1 min.", "Of these, the runs added for the analysis of the shells (methods run: r²SCAN+rVV10) used 81 vCPU-minutes.", "Of these, the runs added for the analysis of the Fermi level (methods run: r²SCAN+rVV10) used 64 vCPU-minutes.", "A calculation may also rest on runs that weren't added for it."]}}